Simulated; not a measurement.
{"formula": "NaLi2CuH4", "space_group": "I-42m", "property": "relaxed structure and formation energy", "method": {"name": "r²SCAN", "program": "dft", "known_error": "On compounds other than oxides and halides in our tests, it missed measured formation enthalpies by 0.06 eV per atom and volumes by 1.6% on average. Its competing phases and elements may have used any of our builds. Put on one zero, their energies agreed within 0.13 meV per atom in nine of ten, but about one magnetic run in fifty ended in another state."}, "notes": ["A learned potential took the relaxation's first steps, and DFT finished it. No distortion of lower symmetry was looked for, except any that an order of spins or orbitals brings, so the crystal may be unstable against one.", "The hull is built from a list of measured and predicted phases of these elements, in the same method. Most of those were relaxed by a learned potential and then loosely by DFT, which in a few left the potential's cell as it was.", "In our tests the cohesive energies of 22 transition metals missed by 0.4 eV per atom on average, and a compound carries its elements' errors in proportion.", "The formation energy leaves out zero-point energy, which matters with so much hydrogen.", "The formation energy is relative to bcc Na, bcc Li, fcc Cu and H₂ molecules.", "Our list of phases has no other structure of this formula, so none was compared.", "The gap in r²SCAN is typically 20 to 30% too narrow, by our tests."], "values": {"formation_energy_eV_per_atom": -0.291, "energy_above_hull_meV_per_atom": 27, "cohesive_energy_eV_per_atom": 2.47, "band_gap_eV": 2.53, "gap_is_direct": false, "least_direct_gap_eV": 3.56, "density_g_per_cm3": 2.19, "volume_Å3_per_atom": 9.91, "magnetic_order": "none", "dimensions_of_bonding": 3, "is_polar": false, "nearest_neighbours_Å": {"Cu–H": 1.62, "Li–H": 1.91, "Na–H": 2.26}, "neighbours": {"Na": "8 H (4 at 2.26 and 4 at 2.86 Å)", "Li": "4 H at 1.91 Å [LiH₄, with angles of 100 and 130°]", "Cu": "4 H at 1.62 Å [CuH₄ tetrahedron]", "H": "1 Cu at 1.62 Å, 2 Li at 1.91 Å and 2 Na at 2.26 and 2.86 Å"}, "shortest_distances_of_other_pairs_Å": {"Na–Li": 2.95, "Li–Cu": 2.95, "Na–Cu": 3.38, "Li–Li": 3.38}, "lowest_mixture_of_other_formulas": [{"formula": "LiH", "space_group": "Fm-3m", "share_of_atoms": 0.5, "formation_energy_eV_per_atom": -0.468, "structure_is_from": "the Materials Project"}, {"formula": "Na2CuH3", "space_group": "Cmce", "share_of_atoms": 0.375, "formation_energy_eV_per_atom": -0.225, "structure_is_by_analogy": true}, {"formula": "Cu", "share_of_atoms": 0.062}, {"formula": "H2", "share_of_atoms": 0.062}], "energy_above_that_mixture_meV_per_atom": 27}, "structure": {"cell": {"a": 4.785, "c": 6.928}, "sites": [["Na", "2a", 0, 0, 0], ["Li", "4d", 0, 0.5, 0.25], ["Cu", "2b", 0, 0, 0.5], ["H", "8i", 0.1953, 0.1953, 0.3656]], "relaxed_in": "r²SCAN", "before_relaxation": {"source": "a calculated one from the Alexandria database", "space_group": "I-42m", "cell": {"a": 4.811, "c": 6.954}, "sites": [["Na", "2a", 0, 0, 0], ["Li", "4d", 0, 0.5, 0.25], ["Cu", "2b", 0, 0, 0.5], ["H", "8i", 0.1966, 0.1966, 0.3644]]}}, "notes_on_the_results": {"notes": ["Through its 8 H, Na shares edges with 8 Li and 2 Cu, and corners with 8 Na and 4 Cu. Through its 4 H, Li shares edges with 4 Na, and corners with 4 Li (Li–H–Li 125°) and 4 Cu. Through its 4 H, Cu shares edges with 2 Na, and corners with 4 Na and 8 Li.", "No moments survive from a start with parallel spins.", "The band gap is indirect, from Γ to the zone-boundary point k = (0.5, 0.5, 0). The least direct gap lies at the zone-boundary point k = (0.5, 0.5, 0). Here k is in the reciprocal axes of the conventional cell."]}, "run_times": {"relaxation_and_ground_state": ["The learned potential PET-MAD, first guess at the structure, which DFT may not use (8 atoms): 17 s on 4 vCPUs (Intel Xeon).", "r²SCAN single point, 2 runs (8 atoms): 6 s (8×8×8 k-mesh) and 7 s (5×5×5 k-mesh, spin-polarised) on 4 vCPUs (Intel Xeon).", "r²SCAN relaxation (8 atoms, 5×5×5 k-mesh, 7 steps): 6 s on 4 vCPUs (Intel Xeon).", "r²SCAN single point with band energies, 2 runs (8 atoms, 5×5×5 k-mesh): 5 s (bands at 15 k-points) and 7 s (bands at 94 k-points) on 4 vCPUs (Intel Xeon).", "Together these used 3.2 vCPU-minutes."]}}